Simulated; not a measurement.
{"formula": "Rb3Pa2H2O5", "space_group": "I4/mmm", "property": "relaxed structure and formation energy", "method": {"name": "r²SCAN", "program": "dft", "known_error": "On compounds of Pa to Cm in our tests, with or without rVV10, it missed over 50 measured formation enthalpies by 0.07 to 0.08 eV per atom and 147 volumes by 2.2% on average. Its competing phases and elements may have used any of our builds. Put on one zero, their energies agreed within 0.13 meV per atom in nine of ten, but about one magnetic run in fifty ended in another state."}, "notes": ["A learned potential took the relaxation's first steps, and DFT finished it. No distortion of lower symmetry was looked for, except any that an order of spins or orbitals brings, so the crystal may be unstable against one.", "The values with spin–orbit coupling rest on a further run, with no atom moved and the spins started along c. All the others leave it out. With Pa to Cm we haven't tested the coupling's effect on the formation energy against measurement, and it can differ much between functionals and between programs.", "The hull is built from a list of measured and predicted phases of these elements, in the same method. Most of those were relaxed by a learned potential and then loosely by DFT, which in a few left the potential's cell as it was.", "In our tests the cohesive energies of Th to Cm missed by up to 1 eV per atom.", "A label such as Rb1 counts that element's sites, in the structure's order.", "The formation energy is relative to bcc Rb, tetragonal Pa, O₂ molecules and H₂ molecules.", "Our list of phases has no other structure of this formula, so none was compared.", "Few compounds of Pa have been made, so a missing competing phase is likelier than usual.", "A partly filled 5f shell has several states in r²SCAN, and a calculation can end in one that is up to 0.1 eV per atom above the lowest, with another gap and another ranking of the magnetic orders.", "The moments on protactinium are the spins alone, without the orbital moment, which opposes the spin and is usually as large or larger. The real moments on protactinium, and their order, may be quite different, or they may vanish.", "Protactinium has no stable isotope, so this crystal is radioactive.", "r²SCAN can give a metal moments that are too large, or that the real one lacks, and can choose the wrong order."], "caution": "Some of these results are doubtful; see the notes after them.", "values": {"formation_energy_eV_per_atom": -2.402, "energy_above_hull_meV_per_atom": 40, "cohesive_energy_eV_per_atom": 5.22, "band_gap_eV": 0.0, "states_at_fermi_level_per_eV_per_atom": 0.87, "unenhanced_sommerfeld_coefficient_mJ_per_K2_per_mol_of_atoms": 2.06, "density_g_per_cm3": 5.75, "volume_Å3_per_atom": 19.27, "magnetic_order": "ferromagnetic", "kind_of_order_is_decided_in_this_method": false, "net_moment_μB_per_formula_unit": 1.0, "formation_energy_with_spin_orbit_eV_per_atom": -2.414, "band_gap_with_spin_orbit_eV": 0.0, "states_at_fermi_level_with_spin_orbit_per_eV_per_atom": 0.83, "dimensions_of_bonding": 3, "is_polar": false, "nearest_neighbours_Å": {"Pa–O": 2.2, "Pa–H": 2.36, "Rb–H": 2.98, "Rb–O": 3.03}, "neighbours": {"Rb1": "12 O (4 at 3.11 and 8 at 3.22 Å) [RbO₁₂ cuboctahedron]", "Rb2": "5 H (1 at 2.98 and 4 at 3.11 Å) and 4 O at 3.03 Å", "Pa": "5 O at 2.20 Å and 1 H at 2.36 Å [PaO₅H octahedron, uneven bonds, angles 86 to 94°]", "O1": "2 Pa at 2.20 Å (180° apart) and 4 Rb at 3.11 Å", "O2": "2 Pa at 2.20 Å (172° apart) and 4 Rb (2 at 3.03 and 2 at 3.22 Å)", "H": "1 Pa at 2.36 Å and 5 Rb (1 at 2.98 and 4 at 3.11 Å)"}, "shortest_distances_of_other_pairs_Å": {"Rb–Pa": 3.8}, "lowest_mixture_of_other_formulas": [{"formula": "RbPaO3", "space_group": "Pm-3m", "share_of_atoms": 0.417, "formation_energy_eV_per_atom": -3.357, "structure_is_from": "the Materials Project"}, {"formula": "RbH", "space_group": "Fm-3m", "share_of_atoms": 0.333, "formation_energy_eV_per_atom": -0.257, "structure_is_from": "the Materials Project"}, {"formula": "PaO2", "space_group": "Fm-3m", "share_of_atoms": 0.25, "formation_energy_eV_per_atom": -3.833, "structure_is_from": "the Materials Project"}], "energy_above_that_mixture_meV_per_atom": 40}, "structure": {"cell": {"a": 4.392, "c": 23.981}, "sites": [["Rb", "2a", 0, 0, 0], ["Rb", "4e", 0, 0, 0.1856], ["Pa", "4e", 0, 0, 0.4084], ["O", "2b", 0, 0, 0.5], ["O", "8g", 0, 0.5, 0.0983], ["H", "4e", 0, 0, 0.31]], "relaxed_in": "r²SCAN", "before_relaxation": {"source": "a calculated one from the Alexandria database", "space_group": "I4/mmm", "cell": {"a": 4.414, "c": 24.183}, "sites": [["Rb", "2a", 0, 0, 0], ["Rb", "4e", 0, 0, 0.1866], ["Pa", "4e", 0, 0, 0.4085], ["O", "2b", 0, 0, 0.5], ["O", "8g", 0, 0.5, 0.0983], ["H", "4e", 0, 0, 0.3105]]}}, "notes_on_the_results": {"notes": ["The states at the Fermi level are averaged over about 0.1 eV. Its bands overlap so little that this average may be what gives it most of them, so they and the Sommerfeld coefficient are only rough.", "Through its 5 O and 1 H, Pa shares corners with 5 Pa (Pa–O–Pa 172 to 180°). That count leaves out Rb.", "The magnetic order is undecided, since the lowest states are too close to rank with confidence.", "Any gap is under 0.05 eV, as the valence and conduction bands touch or nearly do. r²SCAN puts the filled 5f levels of protactinium too high and the empty ones too low, which can close a gap, and then makes its magnetic order unreliable. Such salts are usually insulators, so the real crystal may well have a gap."]}, "run_times": {"relaxation_and_ground_state": ["The learned potential PET-MAD, first guess at the structure, which DFT may not use (12 atoms): 8 s on 4 vCPUs (AMD EPYC).", "r²SCAN single point, 10 runs (12 atoms): from 15 s (49 k-points, spin-polarised) to 57 s (100 k-points, spin-polarised, light settings) on 4 vCPUs (Intel Xeon), summing to 5.7 min.", "r²SCAN single point, 8 runs (spin-polarised): from 13 s to 29 s (both of those: 24 atoms, 100 k-points, light settings) on 16 vCPUs (Intel Xeon), summing to 2.9 min.", "r²SCAN relaxation (12 atoms, 243 k-points, spin-polarised, 5 steps): 24 s on 16 vCPUs (Intel Xeon).", "r²SCAN single point with band energies, 4 runs (12 atoms, 512 k-points, spin-polarised): from 17 s (bands at 17 k-points) to 25 s (bands at 22 k-points) on 16 vCPUs (Intel Xeon), summing to 85 s.", "r²SCAN single point with density of states (12 atoms, 147 k-points, 1,176-point k-mesh for the density of states, spin-polarised): 23 s on 16 vCPUs (Intel Xeon).", "r²SCAN+SOC single point with density of states (12 atoms, 147 k-points, 1,176-point k-mesh for the density of states): 48 s on 16 vCPUs (Intel Xeon).", "Together these used 2.0 vCPU-hours."]}}